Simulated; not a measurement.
{"formula": "MgHgS2", "space_group": "Cm", "property": "band gap under pressure", "method": {"name": "r²SCAN, from cells of slightly less and more volume with the shape and atoms relaxed, at 0 K", "program": "dft", "known_error": "In our tests of r²SCAN on nine mostly stiff crystals without moments, the gap's dE/d ln V was on average 1.0 eV from the measured one and its dE/dP 7 meV per GPa, though a soft crystal's error per GPa can be many times that."}, "notes": ["The slopes leave out spin–orbit coupling, which can change them.", "The remaining notes are on the crystal's structure and ground state.", "The gap in r²SCAN is typically 20 to 30% too narrow, by our tests."], "values": {"gap_slope_with_pressure_meV_per_GPa": 43.5, "gap_slope_with_log_volume_eV": -2.54, "least_direct_gap_slope_with_log_volume_eV": -2.54, "hydrostatic_bulk_modulus_GPa": 58.5}, "structure": {"cell": {"a": 15.081, "b": 4.116, "c": 7.058, "beta": 117.5}, "sites": [["Mg", "2a", 0, 0, 0], ["Mg", "2a", 0.255, 0, 0.5928], ["Hg", "2a", 0.5037, 0, 0.4975], ["Hg", "2a", 0.748, 0, 0.0805], ["S", "2a", 0.0712, 0, 0.3911], ["S", "2a", 0.313, 0, 0.3206], ["S", "2a", 0.5568, 0, 0.9], ["S", "2a", 0.8156, 0, 0.8062]], "relaxed_in": "r²SCAN", "starting_structure": "a calculated one from the Alexandria database"}, "ground_state": {"method": "r²SCAN", "program": "dft", "energy_above_hull_meV_per_atom": 36, "band_gap_eV": 1.48, "band_gap_with_spin_orbit_eV": 1.47, "magnetic_order": "none"}, "notes_on_the_results": {"notes": ["With 2% less and more volume (steps of 0.02 in ln V), and the shape and atoms relaxed, the pressure changes by +1.22 and −1.12 GPa, which is a bulk modulus of 58.5 GPa. Each 1% of volume changes a by 0.33%, b by 0.32% and c by 0.38%, and the angles too.", "The r²SCAN gap changes by +51 meV when squeezed and by −51 meV when stretched, so dE/d ln V is −2.54 eV and dE/dP is 43.5 meV per GPa.", "The gap stays direct, so the least direct gap has nearly the same slope."]}, "run_times": {"this_property": ["r²SCAN relaxation in a fixed cell, 9 runs (8 atoms, 192 k-points): from 10 s (1 step) to 21 s (5 steps) on 16 vCPUs (AMD EPYC), summing to 2.2 min.", "r²SCAN single point with band energies, 3 runs (8 atoms, 48 k-points, bands at 34 k-points): 15 to 16 s each on 4 vCPUs (AMD EPYC), summing to 46 s.", "Together these used 38 vCPU-minutes."]}}